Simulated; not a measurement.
{"material": "amorphous SiO₂/largely crystalline HfO₂ with an oxide layer of 50% Lu and 50% Ti", "family": "dipole layers between amorphous silica and largely crystalline hafnia", "design": {"dopant": "Lu", "codopant": "Ti", "share": 50}, "added_cations_1e14_per_cm2": {"Lu": 3.63, "Ti": 3.63}, "method": "Learned potentials made this structure. NEP89 quenched the two films, and PET-MAD relaxed them, and then, with every mass set to 25 u, melted the middle of the stack at 5000 K, held it at 3200 K for 4.5 ps, cooled it to 1400 K in 9 ps and then to 100 K, and relaxed it. r²SCAN at 500 eV (PAW, Γ point, dipole correction) then relaxed it for up to 12 steps, towards 0.12 eV/Å. Atoms tagged 0 stayed where the potentials put them, and those tagged 2 moved as one body. The undoped stacks' and crystalline oxides' values were calculated beforehand in the DFT code, with the same PAW files. A threshold shift is the vacuum step of a blank, which is the same stack with a layer of HfO₂, less this stack's.", "check_against_measurements": "This method missed its check: for six elements, differences between mean shifts were 0.32 V off, where 0.25 was allowed and predicting no change gives 0.44. That supports a large change's direction, and not its size. The other quantities are unchecked. No measured shift was compared for Lu. Measured with Ti alone, in other stacks: about +0.25 V for 1 nm of its oxide (Maeng et al., Applied Physics Letters 96, 082905, 2010).", "limits": "There is no silicon channel, gate metal or fixed charge, and the layer was put at the interface by hand. The potentials have no explicit long-range electrostatics. PET-MAD's energies favour large dipoles more than r²SCAN's do, so it probably exaggerates differences between layers. The slab's free faces can set its gap. The melt's height is fixed by an assumed volume for each oxide, which the added thickness mostly repeats.", "note": "This is one small glass. Its step scatters from glass to glass by 0.6 to 1.2 V, depending on the layer, so only the mean of many is a prediction. A state's shares are as the DFT code divides it among the atoms, and another division would give other shares.", "zero_of_the_shifts": "The blank only adds HfO₂ to HfO₂, which should shift nothing, yet its vacuum step lies 0.26 ± 0.05 V from that of the stack with no layer, for an unknown cause. So the zero of these shifts is unsure by about that much, and those from the blank were mostly more negative than the measured ones. This layer's mean shift is negative from the blank and positive from the stack with no layer, so the calculation doesn't show which way it moves a threshold.", "threshold_shift_of_all_cells_V": {"mean": -0.128, "standard_error": 0.069, "cells": 127, "mean_from_the_stack_with_no_layer": 0.135}, "r2SCAN": {"vacuum_step_hafnia_less_silica_eV": -0.352, "slab_gap_eV": 2.203, "highest_filled_state_shares": {"Si": 0.0, "O": 0.95, "Hf": 0.05, "Lu": 0.0, "Ti": 0.0}, "lowest_empty_state_shares": {"Si": 0.01, "O": 0.21, "Hf": 0.01, "Lu": 0.02, "Ti": 0.76}, "threshold_shift_V": -1.79, "largest_force_left_eV_per_angstrom": 0.604, "dopants": {"Lu": {"effective_coordination_number": 5.28, "oxygen_bond_angstrom": 2.199, "share_of_its_oxygens_on_Si": 0.68, "share_of_its_oxygens_on_Hf": 0.47}, "Ti": {"effective_coordination_number": 4.22, "oxygen_bond_angstrom": 1.855, "share_of_its_oxygens_on_Si": 0.39, "share_of_its_oxygens_on_Hf": 0.61}}, "Si_O_Si_bridges": 40, "oxygens_on_one_Si": 17, "O_O_bonds": 0}, "structure_from_the_learned_potentials": {"cell_angstrom": [10.5, 10.5, 29.0], "elements": "Si Si O O O Si O Si Si O O Si O O Si O O O O O O Si O O Si Si Si Si O O O Si O O O O Si O Si O O O O O Si O O O Si O O Si O Si O O Si O O O Si O Si O O O O O Si O Si O Hf O Hf O O O O O O O O O Hf Hf Hf Hf O O O O O O O Hf Hf Hf O O O O O Hf Hf O O O O Hf O Hf O O O Hf O Hf Hf O Hf O O Hf O O O O Hf Hf Hf O Hf O O O O O Hf O Hf O O O O Lu O Lu O O O O O O Ti Ti O O O Lu Ti Ti O O O Lu", "tags": "1101001110111000010010110100001001100010000000110111110001011111001110111111111111212121212221121122212222212222121221221212122121211121211112221111111111111111111111", "positions_angstrom": [[0.793, 2.561, 14.763], [5.743, 7.542, 9.588], [6.332, 1.3, 5.214], [2.645, 3.926, 11.8], [5.314, 8.679, 8.421], [4.929, 1.329, 6.068], [4.483, 9.546, 12.359], [7.932, 4.074, 10.589], [0.765, 10.192, 11.644], [9.841, 3.925, 6.941], [4.636, 3.035, 13.198], [8.686, 9.022, 14.203], [9.21, 3.088, 11.084], [1.359, 10.039, 5.461], [8.41, 9.022, 7.408], [3.289, 8.158, 5.641], [5.456, 6.79, 6.437], [8.209, 5.394, 11.435], [3.045, 9.826, 7.654], [9.927, 9.384, 6.979], [4.499, 6.528, 10.031], [8.284, 3.799, 7.403], [0.589, 1.305, 11.271], [2.153, 9.71, 10.889], [10.483, 0.13, 6.106], [6.244, 5.584, 14.999], [7.74, 1.018, 5.988], [6.879, 6.454, 7.132], [4.402, 2.863, 6.148], [0.426, 1.409, 6.976], [9.28, 1.05, 9.43], [3.821, 6.833, 6.42], [3.861, 0.31, 5.377], [6.387, 3.625, 11.096], [4.879, 10.316, 19.387], [8.003, 7.577, 6.803], [0.567, 2.962, 7.367], [3.082, 6.84, 7.898], [10.226, 2.152, 10.167], [7.867, 2.301, 6.975], [8.279, 9.181, 9.0], [9.19, 0.723, 5.235], [6.716, 6.516, 8.751], [3.444, 5.372, 5.794], [4.472, 10.071, 8.427], [1.948, 3.514, 6.793], [0.15, 7.5, 17.864], [4.437, 0.025, 9.952], [2.856, 9.693, 6.023], [9.46, 7.639, 13.842], [3.505, 0.982, 15.446], [3.392, 5.794, 9.073], [7.536, 0.063, 11.128], [5.991, 3.772, 12.678], [8.104, 3.951, 8.994], [0.556, 2.949, 8.985], [3.469, 4.04, 6.743], [0.948, 9.616, 13.112], [7.447, 10.14, 6.77], [8.955, 9.001, 15.853], [3.121, 2.661, 12.661], [3.373, 1.372, 11.774], [1.959, 5.369, 11.574], [5.894, 4.464, 16.074], [3.98, 4.497, 8.248], [5.157, 0.792, 7.601], [2.059, 5.54, 9.956], [9.98, 9.479, 10.934], [3.561, 10.377, 11.281], [7.414, 4.981, 6.707], [8.767, 10.183, 10.133], [3.191, 7.989, 14.312], [7.789, 6.718, 19.72], [7.235, 5.021, 18.964], [9.422, 9.061, 18.302], [1.927, 2.281, 13.653], [9.606, 2.681, 20.169], [7.892, 2.872, 17.792], [4.781, 7.64, 18.017], [1.431, 3.787, 15.595], [2.857, 6.409, 16.958], [9.574, 5.673, 19.941], [2.448, 9.574, 23.777], [6.3, 8.025, 20.078], [2.446, 2.89, 22.252], [1.167, 5.218, 16.878], [5.946, 8.139, 22.258], [6.089, 9.204, 18.433], [4.197, 6.735, 21.772], [5.76, 2.768, 19.941], [9.448, 9.57, 23.782], [7.696, 9.257, 21.965], [2.446, 1.514, 23.724], [7.925, 7.594, 17.839], [0.579, 1.254, 15.753], [4.199, 0.224, 23.349], [4.215, 1.625, 19.574], [9.217, 6.904, 16.074], [2.447, 6.764, 23.727], [0.697, 9.257, 21.962], [0.7, 6.736, 21.771], [5.419, 6.967, 15.102], [0.696, 4.007, 21.959], [5.947, 2.89, 22.252], [7.698, 0.223, 23.35], [2.444, 4.322, 23.778], [7.695, 6.737, 21.771], [2.249, 7.702, 20.016], [4.196, 1.486, 21.768], [7.697, 5.474, 23.351], [0.699, 1.485, 21.766], [9.447, 2.889, 22.252], [9.454, 8.198, 20.088], [5.948, 4.318, 23.781], [5.205, 1.892, 17.438], [4.196, 5.474, 23.353], [7.698, 1.485, 21.767], [3.871, 8.019, 16.167], [0.698, 5.473, 23.35], [9.447, 6.76, 23.725], [0.831, 1.796, 19.524], [4.197, 4.008, 21.964], [7.571, 1.441, 15.603], [9.447, 8.139, 22.256], [2.497, 2.663, 20.182], [4.2, 9.26, 21.96], [9.447, 1.509, 23.72], [2.534, 1.18, 18.234], [2.448, 8.14, 22.255], [5.973, 3.706, 18.029], [0.698, 0.224, 23.348], [9.791, 2.88, 14.158], [3.524, 6.38, 18.947], [7.377, 3.335, 13.412], [5.946, 9.568, 23.786], [0.546, 6.446, 15.359], [9.448, 4.32, 23.779], [4.357, 4.677, 18.689], [5.438, 0.926, 15.718], [7.826, 10.303, 18.125], [9.145, 4.046, 18.792], [5.948, 1.508, 23.719], [7.698, 4.008, 21.962], [5.944, 6.759, 23.727], [7.143, 8.748, 13.595], [9.176, 4.957, 13.197], [1.565, 5.434, 18.948], [4.654, 7.3, 12.904], [6.141, 8.13, 11.054], [2.819, 6.557, 12.264], [5.394, 9.599, 16.405], [6.312, 0.79, 13.543], [8.975, 0.031, 13.656], [2.36, 9.264, 16.681], [2.177, 0.507, 16.589], [8.063, 1.61, 13.926], [0.204, 2.948, 17.955], [5.792, 5.297, 13.345], [0.022, 0.226, 18.411], [1.235, 7.569, 13.56], [6.409, 9.809, 12.309], [0.62, 6.838, 19.714], [7.883, 5.816, 14.935], [0.554, 5.569, 12.359], [9.626, 5.201, 17.119], [9.144, 1.39, 17.095]]}, "structure_after_r2SCAN": {"cell_angstrom": [10.5, 10.5, 29.0], "elements": "Si Si O O O Si O Si Si O O Si O O Si O O O O O O Si O O Si Si Si Si O O O Si O O O O Si O Si O O O O O Si O O O Si O O Si O Si O O Si O O O Si O Si O O O O O Si O Si O Hf O Hf O O O O O O O O O Hf Hf Hf Hf O O O O O O O Hf Hf Hf O O O O O Hf Hf O O O O Hf O Hf O O O Hf O Hf Hf O Hf O O Hf O O O O Hf Hf Hf O Hf O O O O O Hf O Hf O O O O Lu O Lu O O O O O O Ti Ti O O O Lu Ti Ti O O O Lu", "tags": "1101001110111000010010110100001001100010000000110111110001011111001110111111111111212121212221121122212222212222121221221212122121211121211112221111111111111111111111", "positions_angstrom": [[1.191, 3.068, 14.741], [5.754, 7.532, 9.585], [6.332, 1.3, 5.214], [3.056, 4.192, 11.802], [5.314, 8.679, 8.421], [4.929, 1.329, 6.068], [4.936, 9.91, 12.436], [8.086, 4.186, 10.58], [0.825, 10.349, 11.72], [9.841, 3.925, 6.941], [4.921, 3.353, 13.342], [9.476, 9.467, 14.017], [9.239, 3.068, 11.076], [1.359, 10.039, 5.461], [8.41, 9.022, 7.408], [3.289, 8.158, 5.641], [5.456, 6.79, 6.437], [8.55, 5.55, 11.263], [3.045, 9.826, 7.654], [9.927, 9.384, 6.979], [4.534, 6.498, 9.966], [8.284, 3.799, 7.403], [0.711, 1.402, 11.25], [2.375, 9.869, 11.483], [10.483, 0.13, 6.106], [6.583, 6.02, 14.982], [7.74, 1.018, 5.988], [6.879, 6.454, 7.132], [4.402, 2.863, 6.148], [0.426, 1.409, 6.976], [9.398, 1.027, 9.378], [3.821, 6.833, 6.42], [3.861, 0.31, 5.377], [6.548, 3.879, 11.178], [5.526, 10.8, 19.284], [8.003, 7.577, 6.803], [0.567, 2.962, 7.367], [3.082, 6.84, 7.898], [10.254, 2.168, 10.156], [7.867, 2.301, 6.975], [8.279, 9.181, 9.0], [9.19, 0.723, 5.235], [6.716, 6.516, 8.751], [3.444, 5.372, 5.794], [4.472, 10.071, 8.427], [1.948, 3.514, 6.793], [0.82, 7.893, 17.815], [4.325, 0.024, 9.937], [2.856, 9.693, 6.023], [9.823, 7.793, 13.79], [3.84, 1.516, 15.482], [3.41, 5.799, 9.06], [7.712, 0.137, 11.114], [6.249, 4.107, 12.761], [8.104, 3.951, 8.994], [0.556, 2.949, 8.985], [3.469, 4.04, 6.743], [0.646, 9.755, 13.239], [7.447, 10.14, 6.77], [9.77, 9.436, 15.679], [3.46, 2.928, 12.688], [3.748, 1.662, 11.765], [2.255, 5.574, 11.606], [6.22, 4.903, 16.048], [3.98, 4.497, 8.248], [5.157, 0.792, 7.601], [2.102, 5.628, 9.995], [10.176, 9.542, 10.877], [3.836, 10.606, 11.443], [7.414, 4.981, 6.707], [8.88, 10.177, 10.101], [3.519, 8.416, 14.228], [8.444, 7.258, 19.623], [7.875, 5.568, 18.86], [10.15, 9.491, 18.128], [2.184, 2.554, 13.578], [10.2, 3.132, 20.036], [8.475, 3.375, 17.753], [5.336, 8.163, 17.853], [1.952, 4.283, 15.463], [3.445, 6.866, 16.896], [10.213, 6.172, 19.867], [3.097, 10.098, 23.667], [6.907, 8.508, 19.93], [3.095, 3.414, 22.142], [1.75, 5.663, 16.878], [6.594, 8.663, 22.147], [6.653, 9.664, 18.285], [4.845, 7.26, 21.661], [6.393, 3.255, 19.856], [10.096, 10.094, 23.672], [8.345, 9.782, 21.855], [3.094, 2.038, 23.614], [8.601, 8.065, 17.686], [0.925, 1.814, 15.77], [4.847, 0.749, 23.239], [4.841, 2.101, 19.494], [9.673, 7.293, 15.966], [3.096, 7.288, 23.617], [1.345, 9.781, 21.852], [1.348, 7.26, 21.66], [5.807, 7.44, 14.992], [1.345, 4.531, 21.849], [6.595, 3.415, 22.142], [8.346, 0.747, 23.24], [3.093, 4.846, 23.668], [8.344, 7.262, 21.661], [2.874, 8.283, 19.936], [4.844, 2.01, 21.658], [8.346, 5.998, 23.24], [1.348, 2.01, 21.656], [10.096, 3.414, 22.141], [10.084, 8.734, 19.953], [6.597, 4.843, 23.671], [5.671, 2.455, 17.426], [4.845, 5.998, 23.243], [8.347, 2.01, 21.657], [4.293, 8.516, 16.069], [1.346, 5.997, 23.24], [10.096, 7.285, 23.615], [1.479, 2.35, 19.44], [4.846, 4.532, 21.854], [7.988, 1.929, 15.612], [10.096, 8.664, 22.146], [3.156, 3.19, 20.07], [4.849, 9.784, 21.85], [10.096, 2.034, 23.61], [3.111, 1.554, 18.234], [3.097, 8.664, 22.145], [6.569, 4.241, 18.027], [1.346, 0.749, 23.238], [10.18, 3.436, 14.151], [4.16, 6.937, 18.924], [7.69, 3.801, 13.438], [6.595, 10.092, 23.676], [1.08, 6.883, 15.363], [10.096, 4.844, 23.669], [5.056, 5.278, 18.755], [5.772, 1.512, 15.691], [8.444, 10.666, 17.997], [9.76, 4.561, 18.732], [6.597, 2.032, 23.609], [8.346, 4.532, 21.852], [6.593, 7.283, 23.617], [7.806, 9.205, 13.647], [9.401, 5.474, 13.138], [2.276, 5.973, 18.948], [4.988, 7.614, 12.827], [6.182, 8.063, 11.029], [3.135, 6.789, 12.217], [5.806, 10.168, 16.311], [6.639, 1.323, 13.632], [9.268, 0.617, 13.555], [2.761, 9.733, 16.606], [2.528, 0.973, 16.628], [8.566, 2.202, 13.982], [1.044, 3.731, 18.029], [6.087, 5.653, 13.355], [0.626, 0.755, 18.262], [1.629, 7.759, 13.539], [6.829, 10.322, 12.63], [1.276, 7.33, 19.659], [8.212, 6.206, 14.952], [0.893, 5.789, 12.447], [10.178, 5.635, 17.012], [9.516, 1.765, 17.083]]}, "run_times": ["melt and quench of 2 cells with the learned potential PET-MAD, 64 runs (166 atoms): 2,174 to 5,168 s each on 4 vCPUs (AMD EPYC, Intel Xeon).", "r²SCAN relaxation, 128 runs (166 atoms): 127 to 1,199 s each on 16 vCPUs (AMD EPYC, Intel Xeon).", "HSE06 single point, 3 runs (166 atoms): 508 to 997 s each on 16 vCPUs (AMD EPYC, Intel Xeon)."]}